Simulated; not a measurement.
{"formula": "SrPuI6", "space_group": "C2/c", "property": "electric field gradients and quadrupole couplings", "method": {"name": "r²SCAN+rVV10", "program": "dft", "known_error": "In our tests on 74 crystals, none a known magnet or with a U, 83 quadrupole couplings lay typically 10% from the measured ones, but small ones can be far off, and in four salts with nearly degenerate d orbitals Fe's Mössbauer splittings were mostly 1.6 to 3 times too large."}, "notes": ["The gradients are for atoms at rest. Vzz is the tensor's principal value of largest size. A coupling is the size of eQVzz/h, for the isotope's tabulated quadrupole moment Q (Stone, IAEA, INDC(NDS)-0833, 2021). A site's number counts its element's sites in the structure's order.", "Spin–orbit coupling is left out, which can move the gradients at and beside Pu and I. In our tests it moved some heavy elements' by next to nothing, and Bi's in Bi₂Se₃ by over half.", "The remaining notes are on the crystal's structure and ground state.", "A partly filled 5f shell has several states in r²SCAN, and a calculation can end in one that is up to 0.1 eV per atom above the lowest, with another gap and another ranking of the magnetic orders.", "r²SCAN puts the filled 5f levels of plutonium too high and the empty ones too low, so the real gap may be much wider than r²SCAN's, as it was by 1.5 to 2 eV in our tests of three dioxides.", "r²SCAN+rVV10 can choose the wrong magnetic order, or give one to a crystal that really has none."], "caution": "Some of these results are doubtful; see the notes after them.", "structure": {"cell": {"a": 7.808, "b": 13.481, "c": 14.015, "beta": 100.68}, "sites": [["Sr", "4e", 0, 0.081, 0.25], ["Pu", "4e", 0, 0.416, 0.25], ["I", "8f", 0.1208, 0.2616, 0.1226], ["I", "8f", 0.1048, 0.4223, 0.6262], ["I", "8f", 0.1463, 0.089, 0.6201]], "relaxed_in": "r²SCAN+rVV10", "starting_structure": "a guess, made by putting other elements into another crystal's structure, and relaxing or resizing it with learned potentials"}, "values": {"sites": {"Sr": {"Vzz_1e21_V_per_m2": 1.49, "asymmetry": 0.44, "isotope": "87Sr", "quadrupole_coupling_size_MHz": 11.0, "highest_NQR_line_MHz": 1.8}, "Pu": {"Vzz_1e21_V_per_m2": null}, "I1": {"Vzz_1e21_V_per_m2": 15.9, "asymmetry": 0.87, "Vzz_axis": "towards a neighbouring Pu", "isotope": "127I", "quadrupole_coupling_size_MHz": 264, "highest_NQR_line_MHz": 71.4}, "I2": {"Vzz_1e21_V_per_m2": 16.5, "asymmetry": 0.86, "isotope": "127I", "quadrupole_coupling_size_MHz": 274, "highest_NQR_line_MHz": 74.3}, "I3": {"Vzz_1e21_V_per_m2": 16.0, "asymmetry": 0.83, "isotope": "127I", "quadrupole_coupling_size_MHz": 267, "highest_NQR_line_MHz": 72.6}}}, "ground_state": {"method": "r²SCAN+rVV10", "program": "dft", "energy_above_hull_meV_per_atom": 38, "magnetic_order": "antiferromagnetic"}, "notes_on_the_results": {"notes": ["In 10²¹ V/m², Vzz comes out as −16.3 (asymmetry 0.27) at Pu. That isn't given as a value, since the f shell may be partly filled, and this calculation can't be relied on for which of its orbitals are filled.", "By Löwdin's projections, I1's p orbital along the axis of Vzz holds 1.65 electrons, and the two across it 1.77 each on average; I2's p orbital along the axis of Vzz holds 1.64 electrons, and the two across it 1.77 each on average; I3's p orbital along the axis of Vzz holds 1.65 electrons, and the two across it 1.78 each on average. These counts move charge from anions to cations, so they compare only between sites with like neighbours, and to about 0.03 electron. In our tests an imbalance of under 0.2 electron followed the gradient poorly.", "The gradients are those of the magnetic state, whose order, uneven filling of the orbitals or slight distortion can give a site a gradient or an asymmetry that the structure's symmetry forbids. Where it makes a site's atoms differ, the largest is given. Vzz runs from +16.0 to +16.5 at I2. An NQR line leaves out the hyperfine field of that order, which would split it.", "Where the asymmetry is near 1, Vzz's sign and axis say little.", "The remaining notes are on the crystal's structure and ground state.", "The ground state's moments on plutonium are the spins alone, without the orbital moments that spin–orbit coupling brings. The real moments on plutonium, and their order, may be quite different, or they may vanish.", "A distortion to a lower symmetry strains the crystal by up to 0.7% and shifts atoms by up to 0.03 Å, which is averaged out in the structure that is given."]}, "run_times": {"this_property": ["r²SCAN+rVV10 single point with electric field gradients (32 atoms, 48 k-points, spin-polarised): 16 min on 16 vCPUs (AMD EPYC).", "r²SCAN+rVV10 single point (32 atoms, 48 k-points, spin-polarised): 40 min on 16 vCPUs (Intel Xeon).", "Together these used 15 vCPU-hours."]}}